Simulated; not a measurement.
{"material": "ZrO2 with Ti on 12.5% of the cation sites, as a (001) film at +2% biaxial strain", "series": ["ZrO2 with n Ti on cation sites, in a cell of 32 formula units, as a (001) film at +2% strain: the number n changes", "Fluorite oxides with 4 Ti on cation sites, in a cell of 32 formula units, as a (001) film at +2% strain: the host changes", "ZrO2 with 4 X on cation sites, in a cell of 32 formula units, as a (001) film at +2% strain: the element X changes", "ZrO2 with 4 Ti on cation sites, in a cell of 32 formula units, as a (001) film: the strain changes"], "method": "Plane-wave PAW DFT in our DFT code, with static nuclei, in a neutral periodic cell of 32 formula units, Zr28Ti4O64. Structures were searched with the learned potential PET-MAD, which also proposed the steps, and relaxed on r²SCAN+rVV10's forces at the k-point (¼, ¼, ¼). Values in r²SCAN, PBEsol and LDA are each relaxed again in that functional, on its own lattice, and HSE06's are single points on the r²SCAN+rVV10 structures. Energies, gaps and charges are taken on four k-points that include Γ, after a search for lower electronic states, which also tries spin in the main method, and in the others if the gap is narrow. A gap is between the last filled and the first empty level there, a defect's included. The smooth cutoff is centred at 570 eV, or 510 eV in HSE06. The film is a bulk cell with no surfaces, whose plane is held at this strain from the same composition's stress-free polar phase (positive is tensile). It can stretch and shear out of that plane. The polar phase's long axis is a, its polar and spacer layers alternate along b, and its polar axis is c. Space groups are those of the pure oxides. The starting state was tested for a plateau by relaxing its atoms further, towards 0.001 eV/Å, and then its cell if they moved, and any fall of over 0.5 meV per formula unit was kept. The reversed states and any minimum on a route weren't tested so. The cations are in one fixed quasi-random arrangement. Coordinations are Hoppe's effective ones, with their weighted bond lengths. The dopants' and vacancies' sites aren't searched again in the reversed state, so it can differ in energy. Uniform reversal is a climbing elastic band on which the rows of anions along c are held in step, as is the ions' net shift along a and b. The atoms are otherwise free. A barrier is its top over the starting state. That top wasn't tested for a second unstable direction, so a lower way may lie beside it. The polarisation is half the charge that a reversal moves along c, by Berry phases. Those phases, and the images' and the reversed state's energies, are at (¼, ¼, ¼). The steepest slope is the field along c at which the band's own path would run downhill throughout. Nothing is relaxed in a field, so it only estimates the intrinsic coercive field. Real films switch by nuclei and moving walls, at lower fields. The free path holds no atoms, and its barrier depends on the cell's size. It was searched with PET-MAD, on which its way between the saddles rests. The other methods have only the saddle that is highest in the main one.", "known_errors": ["The checks against measurements give mean differences, for r²SCAN+rVV10 unless another method is named. Our marks were set beforehand. A value's is in brackets, and changes between compositions or stresses have to be within 50% of their size, with 80% going the right way.", "The polarisation by the tetragonal route, against spontaneous ones inferred from Y-doped HfO2 films: 12% off on 3 values (mark 20%). This met our marks.", "That polarisation, against √3 times the remanent one of (111) HfO2 films with Ce, Y or Zr: 2.1 times as large on 5 values (mark 20%); the changes are 46% off; 2 of 2 go the right way. This missed our marks. A remanent value counts only the part of a film that is polar and switches.", "The steepest slope of a uniform reversal's energy against its polarisation, on the route where it's least, against the coercive fields along c of (111) HfO2 films with Ce, Y or Zr: 7.7 times as large on 5 values (mark 50%). This missed our marks. Films switch by nuclei and moving walls.", "Barriers have no measured values. Other dopants weren't checked, nor the effects of vacancies or strain.", "VASP's r²SCAN+rVV10 differs by 4% on 22 barriers (of 74 meV per formula unit on average).", "In undoped crystals, on 24 barriers (of 106 meV per formula unit on average), the differences from the RPA are 5% for r²SCAN+rVV10, 7% for r²SCAN, 5% for PBEsol, 9% for LDA and 12% for HSE06.", "The free path is searched twice, the second time harder, and the lower sound one is kept. ", "Our DFT code warns that the Berry phases' mesh is coarse, but 2×2×4 k-points changed 15 polarisations by 0.3% at most.", "Another quasi-random arrangement of the dopants changed 48 uniform barriers by 11% on average, and 37 meV per formula unit at most."], "doubts": ["Some of these results are doubtful; see the notes after them."], "starting_state": {"r²SCAN+rVV10": {"a_b_c_A": [5.365, 5.117, 5.019], "angles_deg": [90.6, 89.6, 90.0], "volume_per_cation_site_A3": 34.45, "by_element": {"Ti": {"coordination": 5.4, "bond_A": 1.969, "bader_charge_e": 2.36}, "Zr": {"coordination": 6.3, "bond_A": 2.137, "bader_charge_e": 2.69}, "O": {"coordination": 3.1, "bond_A": 2.111, "bader_charge_e": -1.32}}, "mean_anion_shifts_from_fluorite_A": {"tetragonal_along_a": 0.411, "polar_along_c": 0.195, "antipolar_along_c": 0.25}, "mean_stress_in_the_plane_GPa": 5.6}, "gap_eV": {"r²SCAN+rVV10": 3.51, "HSE06": 4.78}}, "uniform_reversal": {"by the tetragonal structure": {"motion": "The threefold oxygens go back through their fluorite sites, and the same layers end polar.", "no_band_to_a_reversed_state": "In r²SCAN+rVV10 the reversed state distorted past our own limits for counting it as that phase, or changed its variant. It ended 0.33 Å rms from the pure polar phase, with 8 atoms over 0.7 Å from its sites, and 40% of the way to the monoclinic phase.", "barrier_to_the_tetragonal_phase_meV_per_formula_unit": {"r²SCAN+rVV10": 0.8}, "HSE06_along_the_band": {"about": "The r²SCAN+rVV10 top is image 1, where the start is 0. HSE06 was run on each inner image whose r²SCAN+rVV10 energy over the start is positive and exceeds 80% of HSE06's at that top, and its highest counts as its top. Its own path wasn't relaxed.", "energy_by_image_meV_per_formula_unit": {"1": -1.8}}, "r²SCAN+rVV10": {"tetragonal_minimum": "a distorted one, in which only 39% of the Hf and Zr that could have eight bonds keep them", "anions'_mean_travel_against_the_cations_A": 0.212, "effective_charge_of_an_anion_over_that_travel_e": -1.89, "images": {"charge_switched_uC_per_cm2": [0.0, 3.5, 6.8, 15.8, 21.9, 28.0, 33.2, 33.8, 35.3, 36.6, 37.3], "energy_meV_per_formula_unit": [0.0, 0.8, -3.5, -0.6, -7.5, -27.5, -32.1, -18.3, -6.6, -1.9, -2.3], "largest_force_left_eV_per_A": 0.05}}, "top": {"r²SCAN+rVV10": {"a_b_c_A": [5.365, 5.117, 5.027], "angles_deg": [90.7, 88.2, 90.0], "volume_per_cation_site_A3": 34.48, "by_element": {"Ti": {"coordination": 5.4, "bond_A": 1.969, "bader_charge_e": 2.36}, "Zr": {"coordination": 6.2, "bond_A": 2.134, "bader_charge_e": 2.69}, "O": {"coordination": 3.1, "bond_A": 2.109, "bader_charge_e": -1.32}}, "mean_anion_shifts_from_fluorite_A": {"tetragonal_along_a": 0.413, "polar_along_c": 0.174, "antipolar_along_c": 0.251}, "mean_stress_in_the_plane_GPa": 5.0}, "gap_eV": {"r²SCAN+rVV10": 3.47, "HSE06": 4.74}}}, "with the layers changing roles": {"motion": "The spacer layers turn polar as the polar ones turn into spacers. Halfway is the Pbcn structure, or the tetragonal one where the antipolar shift vanishes.", "barrier_meV_per_formula_unit": {"r²SCAN+rVV10": 0.8}, "HSE06_along_the_band": {"about": "The r²SCAN+rVV10 top is image 2, where the start is 0. HSE06 was run on each inner image whose r²SCAN+rVV10 energy over the start is positive and exceeds 80% of HSE06's at that top, and its highest counts as its top. Its own path wasn't relaxed.", "energy_by_image_meV_per_formula_unit": {"1": -0.7, "2": -1.6}}, "polarisation_uC_per_cm2": {"r²SCAN+rVV10": 33.9, "PBEsol": 36.7, "LDA": 43.3}, "steepest_slope_as_a_field_there_and_back_MV_per_cm": {"r²SCAN+rVV10": [19.2, 26.5]}, "reversed_state's_energy_meV_per_formula_unit": {"r²SCAN+rVV10": -4.1, "PBEsol": -3.8, "LDA": -2.2}, "no_field": "In PBEsol and LDA the band takes another way, or is too irregular for one.", "antipolar_shift_near_halfway_A": {"r²SCAN+rVV10": 0.27, "PBEsol": 0.28, "LDA": 0.25}, "r²SCAN+rVV10": {"note": "A structure on the way lies below both polar states, so they're only metastable against it.", "anions'_mean_travel_against_the_cations_A": 0.391, "effective_charge_of_an_anion_over_that_travel_e": -1.87, "images": {"charge_switched_uC_per_cm2": [0.0, 1.5, 2.9, 4.5, 6.5, 10.5, 15.0, 19.8, 24.5, 28.9, 32.3, 36.9, 41.9, 46.2, 51.0, 51.0, 60.4, 64.2, 67.8], "energy_meV_per_formula_unit": [0.0, 0.7, 0.8, -1.3, -4.6, -4.1, -1.3, -3.0, -12.0, -25.4, -44.3, -36.2, -16.2, -5.7, -0.6, -0.6, -1.7, -3.2, -4.1], "largest_force_left_eV_per_A": 0.07}}, "top": {"r²SCAN+rVV10": {"a_b_c_A": [5.365, 5.117, 5.025], "angles_deg": [90.7, 88.3, 90.0], "volume_per_cation_site_A3": 34.47, "by_element": {"Ti": {"coordination": 5.4, "bond_A": 1.97, "bader_charge_e": 2.36}, "Zr": {"coordination": 6.3, "bond_A": 2.134, "bader_charge_e": 2.69}, "O": {"coordination": 3.1, "bond_A": 2.11, "bader_charge_e": -1.32}}, "mean_anion_shifts_from_fluorite_A": {"tetragonal_along_a": 0.415, "polar_along_c": 0.178, "antipolar_along_c": 0.256}, "mean_stress_in_the_plane_GPa": 5.0}, "gap_eV": {"r²SCAN+rVV10": 3.46, "HSE06": 4.73}}}, "across the cation planes": {"motion": "The threefold oxygens go on through a plane of cations, by the Pbcm structure. That moves charge the opposite way to the other two routes.", "barrier_meV_per_formula_unit": {"r²SCAN+rVV10": 138.9, "PBEsol": 135.2, "LDA": 114.3, "HSE06": 192.1}, "polarisation_uC_per_cm2": {"r²SCAN+rVV10": 83.4, "PBEsol": 81.3, "LDA": 75.5}, "steepest_slope_as_a_field_there_and_back_MV_per_cm": {"r²SCAN+rVV10": [12.6, 12.8], "PBEsol": [12.8, 12.9], "LDA": [12.5, 12.3]}, "reversed_state's_energy_meV_per_formula_unit": {"r²SCAN+rVV10": 0.1, "PBEsol": 0.1, "LDA": 1.1}, "r²SCAN+rVV10": {"anions'_mean_travel_against_the_cations_A": 0.867, "effective_charge_of_an_anion_over_that_travel_e": -2.07, "images": {"charge_switched_uC_per_cm2": [0.0, 10.6, 25.0, 41.8, 61.2, 83.5, 106.0, 125.6, 142.8, 156.6, 166.7], "energy_meV_per_formula_unit": [0.0, 8.5, 39.6, 83.9, 121.4, 138.9, 120.9, 81.4, 35.0, 7.4, 0.1], "largest_force_left_eV_per_A": 0.03}}, "top": {"r²SCAN+rVV10": {"a_b_c_A": [5.365, 5.117, 4.848], "volume_per_cation_site_A3": 33.27, "by_element": {"Ti": {"coordination": 5.6, "bond_A": 2.001, "bader_charge_e": 2.34}, "Zr": {"coordination": 6.5, "bond_A": 2.166, "bader_charge_e": 2.68}, "O": {"coordination": 3.1, "bond_A": 2.129, "bader_charge_e": -1.32}}, "mean_anion_shifts_from_fluorite_A": {"tetragonal_along_a": 0.365, "polar_along_c": 0.607, "antipolar_along_c": 0.608}, "mean_stress_in_the_plane_GPa": 11.3}, "gap_eV": {"r²SCAN+rVV10": 3.08, "HSE06": 4.33}}}}, "easiest_uniform_route": {"r²SCAN+rVV10": "with the layers changing roles"}, "lowest_free_path_found": {"search": "PET-MAD relaxed 8 paths, towards 2 reversed states. The one that was kept, by its r²SCAN+rVV10 top, began as the route with the layers changing roles, taken as a moving front. It has 2 high summits in PET-MAD, of which r²SCAN+rVV10 refined 1.", "barrier_meV_per_formula_unit": {"r²SCAN+rVV10": 0.3, "LDA": 1.6}, "note": "Its rows of oxygen are in step at its top, as at a saddle of uniform reversal, though a single atom can lead the motion there.", "PET-MAD": {"deepest_well_on_the_way_under_both_polar_states_meV_per_formula_unit": 57}, "r²SCAN+rVV10": {"barrier_eV_per_cell": 0.01, "rows_of_oxygen_at_the_top": {"under a fifth of the way": 16, "on their way": 0, "over four fifths of the way": 0}}, "top": {"r²SCAN+rVV10": {"a_b_c_A": [5.365, 5.117, 5.022], "angles_deg": [90.7, 88.6, 90.0], "volume_per_cation_site_A3": 34.46, "by_element": {"Ti": {"coordination": 5.4, "bond_A": 1.97, "bader_charge_e": 2.36}, "Zr": {"coordination": 6.3, "bond_A": 2.136, "bader_charge_e": 2.69}, "O": {"coordination": 3.1, "bond_A": 2.111, "bader_charge_e": -1.32}}, "mean_anion_shifts_from_fluorite_A": {"tetragonal_along_a": 0.412, "polar_along_c": 0.185, "antipolar_along_c": 0.252}, "mean_stress_in_the_plane_GPa": 5.3}, "gap_eV": {"r²SCAN+rVV10": 3.47, "HSE06": 4.74}}}, "changes": {"from": "ZrO2 with Ti on 12.5% of the cation sites, as a (001) film at 0% biaxial strain", "the barrier to uniform reversal with the layers changing roles, in meV per formula unit": "Not compared, as the two cases' bands pass by different structures halfway.", "the barrier to uniform reversal across the cation planes, in meV per formula unit": {"r²SCAN+rVV10": 31.8, "PBEsol": 26.2, "LDA": 11.6, "HSE06": 49.6, "methods_agree_on_the_sign": "yes among these, but the polar phase isn't kept in r²SCAN"}, "the barrier on the lowest free path found, in meV per formula unit": {"r²SCAN+rVV10": -16.5, "LDA": -20.9, "methods_agree_on_the_sign": "yes among these, but the polar phase isn't kept in r²SCAN, and there is no value in PBEsol", "note": "In the other case HSE06's point may lie under its own top. The two paths differ in kind, as only one has its rows in step at its top."}, "the polarisation that reverses across the cation planes, in μC/cm²": {"r²SCAN+rVV10": 12.2, "PBEsol": 11.5, "LDA": 8.2, "methods_agree_on_the_sign": "yes among these, but the polar phase isn't kept in r²SCAN"}}, "r²SCAN+rVV10_structure_at_the_top_with_the_layers_changing_roles": {"cell_A": [[10.73, 0.0, 0.0], [0.0, 10.234, 0.0], [0.306, -0.121, 10.045]], "fractional_positions": {"Ti": "0.0272 0.9892 0.0092; 0.2179 0.5047 0.2643; 0.5281 0.4938 0.5138; 0.4722 0.7509 0.7419", "Zr": "0.0191 0.0078 0.4967; 0.9878 0.2330 0.2364; 0.9787 0.2365 0.7526; 0.0195 0.5061 0.0003; 0.0063 0.4925 0.5087; 0.9850 0.7379 0.2520; 0.9928 0.7452 0.7499; 0.2415 0.0121 0.2457; 0.2303 0.0094 0.7568; 0.2675 0.2679 0.0211; 0.2647 0.2440 0.5018; 0.2381 0.5066 0.7418; 0.2682 0.7373 0.9967; 0.2621 0.7436 0.4972; 0.5052 0.9965 0.0148; 0.5137 0.0040 0.4962; 0.4966 0.2554 0.2567; 0.4775 0.2384 0.7533; 0.5210 0.5174 0.9833; 0.4845 0.7349 0.2484; 0.7391 0.0050 0.2406; 0.7250 0.0096 0.7555; 0.7564 0.2572 0.0056; 0.7665 0.2376 0.4947; 0.7326 0.5087 0.2507; 0.7411 0.5142 0.7404; 0.7667 0.7482 0.9982; 0.7666 0.7557 0.5108", "O": "0.1453 0.1371 0.1200; 0.1138 0.1425 0.3731; 0.1392 0.1421 0.6280; 0.0739 0.1090 0.8722; 0.0833 0.3953 0.1651; 0.1826 0.4068 0.4232; 0.0721 0.4011 0.6751; 0.1827 0.4061 0.9158; 0.1484 0.6343 0.1310; 0.0889 0.6237 0.3760; 0.1428 0.6372 0.6237; 0.1127 0.6430 0.8770; 0.0759 0.9024 0.1703; 0.1833 0.9017 0.4116; 0.0777 0.9003 0.6620; 0.1817 0.9009 0.9253; 0.3957 0.1308 0.1306; 0.3640 0.1131 0.3790; 0.3871 0.0994 0.6308; 0.3309 0.1297 0.8802; 0.3259 0.3720 0.1897; 0.4367 0.3562 0.4326; 0.3206 0.3419 0.6715; 0.4305 0.3536 0.9232; 0.4045 0.6287 0.1004; 0.3258 0.6275 0.3400; 0.4018 0.6076 0.6013; 0.3622 0.6131 0.8565; 0.3363 0.8667 0.1495; 0.4283 0.8439 0.4202; 0.3221 0.8367 0.6764; 0.4320 0.8474 0.9012; 0.6431 0.1363 0.1228; 0.6123 0.1380 0.3735; 0.6353 0.1357 0.6245; 0.5797 0.1237 0.8746; 0.5826 0.3976 0.1520; 0.6786 0.3940 0.4157; 0.5717 0.4017 0.6703; 0.6837 0.4106 0.9096; 0.6460 0.6401 0.1178; 0.5797 0.6090 0.3642; 0.6520 0.6211 0.6010; 0.6077 0.6504 0.8539; 0.5751 0.9008 0.1762; 0.6804 0.9037 0.4185; 0.5707 0.8813 0.6641; 0.6813 0.9094 0.9311; 0.8982 0.0999 0.1038; 0.8636 0.1068 0.3622; 0.8886 0.1080 0.6163; 0.8235 0.1433 0.8544; 0.8277 0.3428 0.1740; 0.9322 0.3403 0.4113; 0.8293 0.3557 0.6542; 0.9321 0.3495 0.9236; 0.8945 0.6050 0.1263; 0.8411 0.6196 0.3747; 0.8962 0.6185 0.6249; 0.8628 0.6174 0.8732; 0.8244 0.8404 0.1729; 0.9331 0.8474 0.4237; 0.8235 0.8485 0.6830; 0.9365 0.8599 0.9260"}}, "notes_on_the_results": {"doubts": ["In r²SCAN, the polar phase distorted past our own limits for counting it as that phase, or changed its variant. It ended 0.32 Å rms from the pure polar phase, with 8 atoms over 0.7 Å from its sites, and 42% of the way to the monoclinic phase.", "On the route by the tetragonal structure none of HSE06's inner points lies above the start, so it's given no barrier.", "In r²SCAN+rVV10 the band with the layers changing roles passes through a structure 40 meV per formula unit below both polar states. The barrier that is given counts from the start, and the climb out of that structure is larger.", "On the route with the layers changing roles none of HSE06's inner points lies above the start, so it's given no barrier.", "In PBEsol the band with the layers changing roles settled on another way than in r²SCAN+rVV10, so its top (0.3 meV per formula unit) isn't counted as this route's barrier.", "In LDA the band with the layers changing roles settled on another way than in r²SCAN+rVV10, so its top (2.9 meV per formula unit) isn't counted as this route's barrier.", "In PET-MAD the free path passes through a structure 57 meV per formula unit below both polar states. The barrier that is given counts from the start, and the climb out of that structure is larger.", "The structure found as the free path's top lies no higher than an end of its path in PBEsol (0.0 meV per formula unit) and HSE06 (-0.9 meV per formula unit), so it's no top there, and isn't given as a barrier."]}, "run_times": ["tighter r²SCAN+rVV10 relaxations of the phases in our DFT code, 6 runs (96 atoms): 39 to 74 s each on 8 vCPUs (AMD EPYC, AMD EPYC 9755).", "one route's r²SCAN+rVV10 relaxations and elastic bands in our DFT code, with starts and steps from PET-MAD, 3 runs (96 atoms): 714 to 1,979 s each on 8 vCPUs (AMD EPYC 9755).", "a search for paths with PET-MAD, and its r²SCAN+rVV10 saddles in our DFT code, 2 runs (96 atoms): 662 to 865 s each on 16 vCPUs (Intel Xeon 6975P-C, Intel Xeon Platinum 8488C).", "r²SCAN+rVV10 single points in our DFT code, with a search for lower electronic states and Bader charges (96 atoms): 1,833 s on 8 vCPUs (AMD EPYC 9755).", "the phases, bands and saddle relaxed again in r²SCAN, in our DFT code, with steps from PET-MAD (96 atoms): 600 s on 8 vCPUs (AMD EPYC 9755).", "tighter r²SCAN relaxations of the phases in our DFT code (96 atoms): 139 s on 8 vCPUs (AMD EPYC 9755).", "r²SCAN single points in our DFT code, with a search for lower electronic states (96 atoms): 270 s on 8 vCPUs (AMD EPYC 9755).", "the phases, bands and saddle relaxed again in PBEsol, in our DFT code, with steps from PET-MAD (96 atoms): 1,016 s on 8 vCPUs (AMD EPYC 9755).", "tighter PBEsol relaxations of the phases in our DFT code (96 atoms): 238 s on 8 vCPUs (AMD EPYC 9755).", "PBEsol single points in our DFT code, with a search for lower electronic states (96 atoms): 175 s on 8 vCPUs (AMD EPYC 9755).", "the phases, bands and saddle relaxed again in LDA, in our DFT code, with steps from PET-MAD (96 atoms): 1,742 s on 8 vCPUs (AMD EPYC 9755).", "tighter LDA relaxations of the phases in our DFT code (96 atoms): 152 s on 8 vCPUs (AMD EPYC 9755).", "LDA single points in our DFT code, with a search for lower electronic states (96 atoms): 181 s on 8 vCPUs (AMD EPYC 9755).", "HSE06 single points in our DFT code, with a search for lower electronic states, 3 runs (96 atoms): 14 to 60 s each on one H100.", "r²SCAN+rVV10 single points in our DFT code, with a search for lower electronic states and Berry phases (96 atoms): 2,002 s on 8 vCPUs (AMD EPYC 9755).", "PBEsol single points in our DFT code, with a search for lower electronic states and Berry phases (96 atoms): 323 s on 8 vCPUs (AMD EPYC 9755).", "LDA single points in our DFT code, with a search for lower electronic states and Berry phases (96 atoms): 333 s on 8 vCPUs (AMD EPYC 9755)."]}